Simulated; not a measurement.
{"formula": "Sr2RhSbO6", "space_group": "P2_1/c", "property": "point defect", "of": {"defect": "Sr on Rh's site"}, "method": {"name": "HSE06 supercell at one k-point, with the atoms held where r²SCAN left them after a search in PBEsol, and corrected for its size", "program": "VASP 6.6.1, with our DFT code for the band gap and the permittivities, and pydefect 0.10.1 for the correction", "known_error": "This sort of defect wasn't checked systematically, but donors' levels deeper than 0.1 eV were 0.3 eV from measured ones on average, and anion vacancies' 0.5 eV; it binds localised holes less deeply than our study in r²SCAN, by up to 2 eV in the widest gaps."}, "notes": ["Charges from +1 to −1 were calculated, in a supercell of 80 atoms whose images lie 11.2 Å apart. There, at one mean-value k-point, away from Γ, VASP relaxed eight defect structures with PBEsol, and then, with r²SCAN, the best at each charge that the defect held. A relaxation stops, often at its first step in the second functional, once it is predicted to gain under 4 meV more in the first or 8 meV in the second, and that gain is counted. One that runs out of steps may have up to 50 meV left. The size correction (after Kumagai and Oba) uses a static permittivity of 14.4 to 15.7 by axis.", "Only the nearest neighbours are listed, so longer bonds may be left out."], "caution": "Some of these results are doubtful; see the notes after them.", "values": {"host_band_gap_eV": 2.03, "stable_charges": [0, -1], "further_charges_may_be_stable": true, "transition_levels": [{"charges": "0/-1", "above_valence_band_eV": null, "below_conduction_band_eV": null}]}, "structure": {"cell": {"a": 5.649, "b": 5.61, "c": 9.743, "beta": 125.35}, "sites": [["Sr", "4e", 0.2438, 0.0292, 0.7491], ["Rh", "2a", 0, 0, 0], ["Sb", "2d", 0.5, 0, 0.5], ["O", "4e", 0.1867, 0.2125, 0.464], ["O", "4e", 0.253, 0.7211, 0.464], ["O", "4e", 0.3238, 0.0086, 0.255]], "relaxed_in": "r²SCAN", "starting_structure": "a calculated one from the Alexandria database"}, "ground_state": {"method": "r²SCAN", "program": "our DFT code", "energy_above_hull_meV_per_atom": 19, "magnetic_order": "none"}, "notes_on_the_results": {"notes": ["VASP then ran HSE06 on two of the defect's structures and on the perfect cell, with the atoms held. Those are the states that were stable in r²SCAN or might become so, and the hybrid hasn't tested any other charge. The valence-band top is the perfect cell's highest level, moved by r²SCAN's step from its k-point to the true top, and the gap of 2.0 eV is HSE06's by our DFT code. These values leave out spin–orbit coupling, which narrows the ground state's gap by 0.04 eV.", "A carrier is widely spread in the hybrid. In so small a cell its exchange with itself and the size correction then make its level too deep, so that isn't settled. In our tests such acceptors came out 0.15 to 0.35 eV deeper than measured.", "As the Fermi level rises through the gap, the defect's charge goes from 0 to −1. (0/−1) isn't settled, and came out 0.34 eV above the valence-band top and 1.69 eV below the conduction-band bottom. No positive state was found to be stable in the gap (but no starting structure put a second hole into the first one's distortion).", "Counting from the valence-band top, the study from r²SCAN's energies, in the same gap, has (0/−1) at 0.36 eV. That study's energy at a charge of 0 isn't plain r²SCAN's, whose self-interaction tends to spread a carrier. The trapped hole's energy is taken from its orbital, as calculated in the same structure without that carrier.", "At a charge of −1, it has 6 O at 2.27 Å, where Rh had 6 O at 2.07 Å. At a charge of 0, with one unpaired electron and 55% of the atoms' spin on two Rh, it has 6 O at 2.28 Å, where Rh had 6 O at 2.07 Å.", "At a charge of 0 a carrier has a wide orbital, which in so small a cell gains up to 0.13 eV too much by exchange with itself, so it may be bound that much less. With self-interaction taken out, the study in r²SCAN traps a hole 0.36 eV from the valence-band top, at a charge of 0. Methods can differ by half an eV or more on such a carrier, even on one structure.", "The remaining notes are on the crystal's structure and ground state.", "In our tests on compounds of Rh, Ir, Pd, Pt or Au with oxygen or a halogen, so narrow a gap in r²SCAN was typically 45 to 65% narrower than HSE06's, which may itself be too wide."]}, "run_times": {"this_property": ["Our DFT code, r²SCAN single point (20 atoms, 36 k-points): 11 s on 4 vCPUs (Intel Xeon).", "Our DFT code, HSE06 single point with band energies (20 atoms, 75 k-points, bands at 1 k-point): 3.1 min on 16 vCPUs (Intel Xeon).", "Our DFT code, r²SCAN single point with band energies (20 atoms, 80 k-points, bands at 4 k-points): 16 s on 4 vCPUs (Intel Xeon).", "Our DFT code, r²SCAN DFPT Γ-point phonons, permittivity and Born charges with their ground state (20 atoms, 96 k-points, further k-points of its own for the field's response): 2.6 min on 16 vCPUs (Intel Xeon).", "pydefect, finite-size charge corrections, 11 runs: 2 to 3 s each on 4 vCPUs, summing to 30 s.", "Its runs, timed or not, include those on the perfect crystal, and the semilocal search for the defect's structures."]}}